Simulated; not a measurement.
{"material": "amorphous C₄₅N₂₆Si₂₁H₈ at 2.887 g/cm³", "nominal_atomic_percent": {"C": 45.0, "H": 8.0, "N": 26.0, "Si": 21.0}, "how_its_cells_were_made": "Learned potentials (NEPs) cooled 6 melts of about 106 atoms (starting temperature 4000 K) at 8.8 to 35 K/ps, at the stated density. Of several coolings of each, the amorphous one of lowest energy was annealed by the learned potential PET-MAD. The amorphous ones were 5 from NEP89. VASP, in r²SCAN+rVV10 without spin, then relaxed each glass's atoms at 0 K. Springs hindered gas molecules from forming while it was hot. The density is an input. So fast a quench leaves far more dangling bonds than a real film has, and the composition may really crystallise or unmix.", "caution": "Some of these results are doubtful; see the notes after them.", "remarks": ["Some of these results are doubtful; see the notes after them."], "cell": "Number 2 of 5. One cell's values scatter about the glass's.", "atoms_in_the_cell": {"C": 48, "H": 8, "N": 28, "Si": 23}, "structure": {"method": "A learned potential's quench, last relaxed in r²SCAN+rVV10 by our DFT code.", "cubic_cell_side_angstrom": 9.773, "positions_angstrom": {"C": [[4.24, 5.48, 2.86], [7.27, 3.25, 4.71], [2.96, 5.73, 2.2], [5.02, 9.23, 3.92], [9.44, 5.06, 8.71], [4.78, 1.87, 9.21], [4.5, 1.97, 7.74], [2.0, 4.51, 6.29], [5.7, 1.79, 6.95], [3.99, 1.92, 4.46], [6.99, 0.59, 8.7], [2.99, 3.49, 6.16], [5.97, 0.59, 1.35], [2.29, 4.61, 8.7], [3.66, 3.15, 7.39], [8.41, 4.28, 8.24], [7.05, 6.04, 5.44], [0.81, 4.56, 4.09], [5.09, 4.48, 0.67], [0.4, 5.74, 7.6], [7.17, 0.81, 4.51], [8.43, 0.9, 5.34], [0.94, 4.97, 5.39], [6.56, 4.27, 4.0], [9.65, 5.57, 6.17], [6.26, 5.57, 4.38], [5.83, 3.7, 2.95], [5.01, 6.13, 3.79], [2.73, 4.82, 1.21], [5.14, 1.44, 2.31], [3.24, 3.62, 8.61], [8.11, 1.79, 6.59], [7.77, 3.19, 6.05], [6.29, 9.53, 4.7], [7.96, 4.31, 6.89], [6.93, 2.06, 3.95], [1.72, 5.06, 7.54], [3.86, 3.87, 1.05], [6.07, 2.36, 2.93], [4.82, 4.35, 2.2], [0.31, 4.97, 0.25], [2.9, 2.44, 5.08], [8.24, 5.47, 6.04], [3.61, 2.76, 0.04], [4.27, 0.77, 3.44], [5.8, 1.03, 9.68], [1.71, 4.88, 0.21], [6.87, 1.31, 7.38]], "H": [[1.55, 3.91, 3.63], [4.88, 2.5, 4.64], [0.86, 3.21, 8.82], [5.72, 2.38, 6.06], [8.85, 5.51, 3.85], [4.72, 9.71, 6.61], [4.44, 2.02, 1.74], [7.03, 0.78, 1.6]], "N": [[5.42, 5.36, 9.34], [8.95, 2.72, 1.83], [8.17, 7.83, 0.22], [1.65, 1.5, 2.07], [4.41, 7.04, 6.17], [2.47, 7.31, 4.19], [2.56, 0.41, 9.25], [1.86, 9.75, 4.37], [0.97, 8.13, 9.44], [8.45, 0.84, 9.17], [5.62, 7.45, 1.09], [9.27, 9.65, 2.13], [7.36, 7.84, 2.81], [6.26, 7.51, 8.1], [1.27, 1.11, 6.91], [3.57, 7.6, 8.88], [7.76, 3.39, 9.15], [0.6, 2.3, 9.19], [2.69, 8.62, 1.77], [9.55, 1.54, 4.49], [9.49, 8.09, 4.78], [6.74, 8.64, 5.65], [1.7, 7.97, 6.74], [7.61, 5.28, 1.38], [9.52, 4.92, 3.36], [8.83, 8.48, 7.46], [0.29, 7.31, 2.22], [3.74, 9.46, 6.72]], "Si": [[6.73, 4.43, 0.19], [2.56, 8.6, 0.06], [9.58, 1.35, 7.82], [8.76, 2.3, 0.21], [4.15, 7.54, 4.52], [9.71, 1.43, 2.72], [6.09, 7.21, 6.44], [5.89, 8.69, 2.27], [1.36, 1.39, 5.2], [8.44, 8.88, 5.86], [2.91, 0.83, 7.61], [0.49, 7.59, 7.87], [7.51, 8.54, 8.61], [2.61, 0.23, 2.84], [9.62, 8.39, 0.9], [7.25, 6.92, 1.37], [9.09, 4.5, 1.76], [8.97, 8.26, 3.18], [5.12, 7.03, 9.31], [3.36, 7.88, 7.18], [1.98, 7.19, 2.55], [1.42, 8.27, 5.08], [2.05, 1.75, 0.41]]}}, "density": {"method": "It's an input.", "g_per_cm3": 2.89}, "pressure": {"method": "The static pressure at that density, in r²SCAN+rVV10 by our DFT code.", "known_error": "It was within 1.5 GPa of VASP's in 19 films. It depends on the quench, and isn't a prediction of a deposited film's stress.", "gpa": 8.1}, "thermal_conductivity": {"method": "Calculated by the harmonic theory of Allen and Feldman, in r²SCAN+rVV10 without spin, by our plane-wave PAW DFT code. That relaxed the cell's atoms again at its volume, to 0.003 eV/Å, and found its force constants by perturbation theory, at 500 eV and the k-point (¼, ¼, ¼). They were interpolated to 4×4×4 wavevectors. The long-ranged forces of the Born charges are left out in this cell, where the filled and empty levels at that k-point, which may be a defect's, lie within 0.5 eV, and the levels there are smeared by 0.05 eV. A mode's diffusivity sums its couplings to the others by the heat flux, and we gave that sum's delta function a Gaussian's standard deviation of 2.2 meV, which is four spacings of the lower half of the modes. The modes have Bose–Einstein statistics, and the structure is frozen at every temperature. Anharmonicity, the long free paths of sound waves, any electrons' heat and a film's interfaces are left out.", "known_error": "It failed its check, and can read far too low. For 17 films of silicon nitride, silicon and carbon at room temperature, it gave a median 0.7 of the measured value, and 0.4 to 1.0 for eight in ten. It told them apart no better than one constant does. Hydrogenated silicon came out at a third of the measured value, and a bulk diamond-like carbon at under a tenth. Three carbon films read 0.8 to 1.5 at room temperature, and 0.4 to 0.9 at 100 K.", "cautions": ["Some of these results are doubtful; see the notes after them."], "at_300_k_w_per_m_k": 1.52, "along_x_y_and_z_at_300_k_w_per_m_k": [1.6, 1.03, 1.93], "by_temperature_w_per_m_k": {"100 K": 0.498, "150 K": 0.841, "200 K": 1.12, "250 K": 1.35, "300 K": 1.52, "400 K": 1.76, "500 K": 1.9, "600 K": 2.0}, "notes_on_the_results": {"cautions": ["In this cell, halving or doubling the Gaussian changes the value at 100 K by 21%."]}}, "notes_on_the_results": {"caution": ["Some or all of this glass's cells have partly unmixed, into domains about as wide as a cell. So the values can depend on the cell's size, and needn't be a uniform glass's."], "remarks": ["1 of the 6 melts ended with crystallites or stacked layers, and is left out."]}, "run_times": ["r²SCAN+rVV10 relaxation, perturbation theory and Allen–Feldman sums in our DFT code (107 atoms): 446 s on 16 vCPUs (AMD EPYC)."]}